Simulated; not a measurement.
{"property": "adsorption energy", "adsorbate": "[AlMe2Cl]2", "adsorbate_name": "chlorodimethylaluminium dimer", "adsorbate_formula": "C4H12Al2Cl2", "surface": "α-cristobalite SiO₂(101) with 4.9 single silanols per nm²", "series": ["Adsorption of [AlMe2Cl]2 on the metals, nitrides and oxides that meet in selective deposition, changing the surface"], "definition": "The energy of the slab with one adsorbate, less those of the relaxed clean slab and the free adsorbate, so that a negative one means binding. It has no zero-point, thermal or spin–orbit term.", "method": "Plane-wave PAW DFT, with a dipole correction and Gaussian smearing of 0.01 eV, extrapolated to none. r²SCAN+rVV10 relaxed the slabs at a cutoff of 570 eV with the Γ point. rev-vdW-DF2, RPBE-D3, HSE06-D3 and ωB97M-V are self-consistent single points on those structures, at 510 eV (570 for ωB97M-V). D3 is the dftd3 library's, with zero damping for RPBE and Becke–Johnson damping for HSE06. The free adsorbate is in a box, at Γ, relaxed from a conformer that the learned potential OrbMol chose. The DFT code's cutoffs are the middle of a smooth edge, and its single points have its search for lower electronic states. The slab's runs have no spin, and that with the adsorbate was tested for a magnetic state.", "slab": "The slab was cut from the bulk crystal, with two sheets of tetrahedra. Its lowest layers are held at the bulk's places, and their cut bonds are capped with H. Its top was annealed with the learned potential PET-MAD-S 1.6, and r²SCAN+rVV10 then chose among several forms. Its cell has 64 O, 32 Si and 16 H, and one adsorbate on one side, which is 0.61 per nm².", "search": "The learned potential PET-MAD with D3 and another learned potential proposed poses from 240 starts and 48 further moves. DFT took a few steps in 10 trials, and went on to relax 4. The search was for the whole molecule, and didn't look for its reactions, whose products may lie much lower. Starts were put in contact, so a barrier may lie between the gas and a structure here.", "known_errors": "Against 14 measured energies of small molecules on hydroxylated silica, r²SCAN+rVV10 failed our check. It missed them by 0.51 eV on average (95% of their mean), mostly binding too strongly, and changes between like cases by 0.30 eV (326%). The other methods' errors in the energies were 83% in rev-vdW-DF2, 78% in RPBE-D3, 101% in HSE06-D3 and 93% in ωB97M-V. All but one of those cases set a powder against the best site of a small patch of glass, which has deep hollows and strained Si. They leave out additions across a Si–O bond, by a rule made after the first results. On quartz, the one crystal, r²SCAN+rVV10's error was 5%. None of those adsorbates had Al or Cl. In 76 adsorptions of molecules on silicon and, less often, its oxide and nitride, mostly weak ones, the mean differences from our values corrected to CCSD(T) were 8% (0.05 eV) for r²SCAN+rVV10, 10% for rev-vdW-DF2, 12% for ωB97M-V, 15% for RPBE-D3 and 17% for HSE06-D3. In 70 random cases, two searches that were at least as thorough as this one differed by over 0.05 eV in five (by up to 1.2 eV, or about 50%), and in a sixth only one of them found a minimum with the molecule whole. So a lower structure is missed in a few per cent or more. In 25 cases, 1.3 to 2 times the area moved the energy by 0.02 eV on average (1%), and 0.19 at most. In 27 cases on nine crystalline faces, a slab half as thick again moved it by 0.01 eV on average (1%) and 0.08 at most, but on rutile TiO₂(110) the thickness moved it by up to 0.3 eV (12%).", "doubts": ["Some of these results are doubtful; see the notes after them."], "adsorption_energy_eV": {"r²SCAN+rVV10": -0.97, "rev-vdW-DF2": -0.79, "RPBE-D3": -0.69, "HSE06-D3": -1.06, "ωB97M-V": -0.95}, "agreement": "The 5 functionals agree on the sign. They span 0.37 eV, or 38% of r²SCAN+rVV10's value.", "in_r²SCAN+rVV10": {"geometry": {"about": "A bond here is a distance within 0.4 Å of the sum of two covalent radii, or 0.3 Å with H.", "binding": "1 of its Al is bonded to 1 O of the surface. It accepts 2 hydrogen bonds. Within the adsorbate 1 Al–Cl bond opened.", "bonds_to_the_surface": {"adsorbate Al (which had bonds to 2 C and 2 Cl) to surface O (which had bonds to 1 H and 1 Si)": {"ang": [1.92], "bond_index_ICOBI": [0.4]}}, "hydrogen_bonds_ang": [{"surface O–H···Cl": 1.99}, {"surface O–H···Cl": 2.29}], "height_of_its_lowest_C_over_the_outermost_O_ang": 0.9, "its_most_changed_bonds_free_and_adsorbed_ang": {"Al–Cl": [[2.312, 3.809], [2.312, 2.222], [2.311, 2.323], [2.311, 2.315]], "Al–C": [[1.938, 1.962], [1.938, 1.943], [1.938, 1.939], [1.938, 1.937]]}, "largest_move_in_the_slab_but_for_H_ang": {"O": 0.51}, "shortest_distance_to_its_periodic_images_ang": 5.4}, "parts_of_the_energy_eV": {"straining_the_slab": 0.5, "straining_the_adsorbate": 1.42, "between_its_periodic_images_without_the_slab": -0.02, "joining_the_two_in_those_shapes": -2.87}, "rVV10's_term_within_the_whole_eV": -0.43, "bader_charges_e": {"net_on_the_adsorbate's_atoms": 0.11, "at_its_closest_bonds_before_and_after": {"adsorbate Al (which had bonds to 2 C and 2 Cl)": [2.39, 2.42], "surface O (which had bonds to 1 H and 1 Si)": [-1.45, -1.56]}}, "dipole_of_the_free_adsorbate_debye": 0.0, "shift_of_the_vacuum_level_on_adsorption_eV": 0.18, "other_relaxed_structures": [{"binding": "1 of its Al is bonded to 1 O of the surface.", "closest_bonds": ["adsorbate Al (which had bonds to 2 C and 2 Cl) to surface O (which had bonds to 1 H and 1 Si), 2.03 Å"], "energy_from_the_same_zero_eV": -0.84}, {"binding": "No atom of it is within bonding distance of the surface, and it has no ordinary hydrogen bond.", "energy_from_the_same_zero_eV": -0.65}], "structure": {"about": "In Å, from the slab's nearest atom, with z along the outward normal.", "cell_ang": [[12.857, 0.0, 0.0], [-2.052, 12.692, 0.0], [0.0, 0.0, 32.0]], "adsorbate": ["Al -0.52 1.18 1.42", "C -0.20 2.98 0.78", "H 0.87 3.17 0.66", "H -0.69 3.21 -0.16", "H -0.57 3.71 1.51", "C -2.10 0.38 2.24", "H -3.00 0.61 1.68", "H -2.25 0.75 3.26", "H -2.00 -0.71 2.31", "Cl 1.30 -2.16 1.54", "Al 2.74 -0.70 2.41", "C 3.83 0.24 1.08", "H 4.64 -0.38 0.68", "H 4.28 1.08 1.62", "H 3.25 0.63 0.24", "C 3.48 -1.38 4.07", "H 4.18 -2.20 3.88", "H 4.04 -0.61 4.61", "H 2.71 -1.76 4.74", "Cl 1.15 0.89 2.99"], "nearest_atoms_of_the_slab": ["O 0.00 0.00 0.00", "H 5.14 1.98 0.11", "H 0.41 -0.84 0.35", "H 0.68 -3.69 -0.04", "H -3.46 -1.15 0.17", "O -2.24 4.51 -1.58", "H -4.13 2.09 -0.01", "O 1.52 1.37 -1.59", "O -3.58 -0.62 -0.62", "O -1.11 1.21 -2.02", "O 5.21 -1.91 -1.58", "O 0.26 4.70 -2.38", "O 5.54 2.51 -0.59", "O -3.63 2.90 -0.10", "O 3.96 1.46 -2.52", "O -0.10 -3.91 -0.56", "O 1.98 5.78 -0.63", "Si -3.51 3.52 -1.59", "Si 0.22 0.43 -1.61", "Si -1.23 5.31 -2.55", "Si 2.51 2.15 -2.60", "O 3.77 -3.60 -0.17", "O 6.31 0.45 -2.10", "O 2.65 3.69 -2.16", "H 2.87 5.75 -0.26", "Si 5.47 1.83 -2.07", "Si 1.80 5.06 -2.09", "Si 3.94 -2.90 -1.62"]}}, "orbital_levels_from_the_vacuum_eV": {"about": "A thin slab's edges differ from a thick crystal's, and may be those of either face. An empty level within 1.2 eV of the vacuum is left out.", "r²SCAN+rVV10": {"clean_slab_over_the_whole_zone": {"highest_filled": -8.31, "lowest_empty": -1.59}, "free_adsorbate": {"highest_filled": -6.66}, "with_the_adsorbate_on_the_mesh": {"highest_filled": -6.76, "lowest_empty": -1.71, "shares_of_those_on_the_adsorbate": [0.97, 0.12]}}, "HSE06": {"clean_slab_over_the_whole_zone": {"highest_filled": -9.17, "lowest_empty": -1.4}, "free_adsorbate": {"highest_filled": -7.29}, "with_the_adsorbate_on_the_mesh": {"highest_filled": -7.37, "lowest_empty": -1.53, "shares_of_those_on_the_adsorbate": [0.98, 0.2]}}}, "notes_on_the_results": {"doubts": ["It counts as whole, but has 1 Al–Cl bond stretched by over 18%, and so has gone part of the way to a reaction."]}, "runs_below": "They are those on the slab with its adsorbate, and any that ran out of memory. The references' had like inputs, and are left out with their warnings. The first steps were stopped after six on purpose, which the DFT code can call a failure.", "run_times": ["run in the DFT code that needed more memory, 4 runs: 62 to 121 s each on 8 vCPUs (AMD EPYC).", "relaxations with a learned potential, and not DFT (132 atoms): 55 s on one shared H100.", "search for poses with the learned potential PET-MAD-S 1.6.0 and D3 (132 atoms): 2,156 s on 16 vCPUs (AMD EPYC).", "r²SCAN+rVV10 first steps from several poses in the DFT code, 3 runs (132 atoms): 310 to 586 s each on 8 vCPUs (AMD EPYC).", "r²SCAN+rVV10 relaxation, 4 runs (132 atoms): 156 to 673 s each on 8 vCPUs (AMD EPYC).", "r²SCAN+rVV10 single point, 3 runs (132 atoms): 108 to 231 s each on 16 vCPUs (AMD EPYC).", "rev-vdW-DF2 and RPBE single points (132 atoms): 61 s on 8 vCPUs (AMD EPYC).", "HSE06 single point (132 atoms): 16 s on one H200.", "ωB97M-V single point (132 atoms): 20 s on one H200."]}